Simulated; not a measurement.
{"formula": "Fe3GaAl", "space_group": "R-3m", "property": "relaxed structure and formation energy", "method": {"name": "r²SCAN", "program": "dft", "known_error": "On magnetic metals in our tests, it missed measured formation enthalpies by 0.08 eV per atom and volumes by 2% on average. Its competing phases and elements may have used one too. Put on one zero, their energies agreed within 0.13 meV per atom in nine of ten, but about one magnetic run in fifty ended in another state."}, "notes": ["A learned potential took the relaxation's first steps, and DFT finished it. No distortion of lower symmetry was looked for, except any that an order of spins or orbitals brings, so the crystal may be unstable against one.", "The hull is built from a list of measured and predicted phases of these elements, in the same method. Most of those were relaxed by a learned potential and then loosely by DFT, which in a few left the potential's cell as it was.", "In our tests the cohesive energies of 22 transition metals missed by 0.4 eV per atom on average, and a compound carries its elements' errors in proportion.", "The states at the Fermi level are averaged over about 0.1 eV.", "The formation energy is relative to ferromagnetic bcc Fe, α-Ga and fcc Al.", "Our list of phases has no other structure of this formula, so none was compared.", "r²SCAN puts the magnetic metals Cr, Fe and Co too low in energy beside many of their compounds, so one that has been made can seem unstable, most of all where that element is among its competing phases. In our tests, the formation energies of CoSb, Co₂P, Zr₂Co, HfCo₂, FeGe, FeSi and Cr₃Si lay about 0.1 to 0.2 eV per atom above measured ones, but those of Pt's alloys with Cr or Fe (CrPt₃, FePt, FePt₃ and Fe₃Pt) lay about as far below.", "r²SCAN can give a metal moments that are too large, or that the real one lacks, and can choose the wrong order."], "structure": {"cell": {"a": 5.008, "c": 18.861}, "sites": [["Fe", "18h", 0.1658, 0.8342, 0.4439], ["Ga", "6c", 0, 0, 0.3321], ["Al", "6c", 0, 0, 0.1031]], "relaxed_in": "r²SCAN", "before_relaxation": {"source": "a calculated one from the Alexandria database", "space_group": "R-3m", "cell": {"a": 5.015, "c": 18.648}, "sites": [["Fe", "18h", 0.1665, 0.8335, 0.4445], ["Ga", "6c", 0, 0, 0.3335], ["Al", "6c", 0, 0, 0.1022]]}}, "values": {"formation_energy_eV_per_atom": -0.073, "energy_above_hull_meV_per_atom": 110, "cohesive_energy_eV_per_atom": 4.16, "band_gap_eV": 0.0, "states_at_fermi_level_per_eV_per_atom": 0.47, "unenhanced_sommerfeld_coefficient_mJ_per_K2_per_mol_of_atoms": 1.12, "density_g_per_cm3": 6.43, "volume_Å3_per_atom": 13.66, "magnetic_order": "ferromagnetic", "kind_of_order_is_decided_in_this_method": true, "net_moment_μB_per_formula_unit": 6.43, "dimensions_of_bonding": 3, "is_polar": false, "nearest_neighbours_Å": {"Fe–Fe": 2.49, "Fe–Al": 2.51, "Fe–Ga": 2.52}, "neighbours": {"Fe": "6 Fe (2 at 2.49, 2 at 2.52 and 2 at 2.56 Å), 3 Al (2 at 2.51 and 1 at 2.68 Å) and 2 Ga at 2.52 and 2.55 Å", "Ga": "6 Fe (3 at 2.52 and 3 at 2.55 Å) and 3 Ga at 2.89 Å", "Al": "9 Fe (6 at 2.51 and 3 at 2.68 Å)"}, "shortest_distances_of_other_pairs_Å": {"Ga–Al": 3.47, "Al–Al": 3.76}, "lowest_mixture_of_other_formulas": [{"formula": "Fe4GaAl", "space_group": "C2/m", "share_of_atoms": 0.48, "formation_energy_eV_per_atom": -0.178, "structure_is_from": "Alexandria"}, {"formula": "Fe2Al", "space_group": "P-3m1", "share_of_atoms": 0.36, "formation_energy_eV_per_atom": -0.227, "structure_is_from": "Alexandria"}, {"formula": "FeGa3", "space_group": "P4_2/mnm", "share_of_atoms": 0.16, "formation_energy_eV_per_atom": -0.103, "structure_is_from": "the Materials Project"}], "energy_above_that_mixture_meV_per_atom": 110}, "run_times": {"relaxation_and_ground_state": ["The learned potential PET-OMat, first guess at the structure, which DFT may not use (10 atoms): 11 s on 4 vCPUs (Intel Xeon).", "r²SCAN single point, 19 runs: from 8 s (10 atoms, 320 k-points, light settings) to 54 s (10 atoms, 320 k-points, spin-polarised, light settings) on 4 vCPUs, summing to 7.3 min.", "r²SCAN single point, 3 runs (20 atoms, 200 k-points, spin-polarised, light settings): 8 to 13 s each on 16 vCPUs, summing to 34 s.", "r²SCAN relaxation (10 atoms, 320 k-points, spin-polarised, 6 steps): 32 s on 4 vCPUs (Intel Xeon 6975P-C).", "r²SCAN relaxation, 2 runs (spin-polarised): 11 s (20 atoms, 169 k-points, 5 steps) and 30 s (10 atoms, 320 k-points, 9 steps) on 16 vCPUs (AMD EPYC).", "r²SCAN single point with band energies (10 atoms, 800 k-points, bands at 168 k-points, spin-polarised): 56 s on 4 vCPUs (Intel Xeon 6975P-C).", "Together these used 56 vCPU-minutes."]}}